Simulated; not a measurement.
{"formula": "Pt2GeSi2", "space_group": "P2_1/m", "property": "plasma frequency and Fermi velocity", "method": {"name": "r²SCAN", "program": "The DFT code and BoltzTraP2 26.3.1", "known_error": "In our tests on 28 metals, its plasma frequencies missed the measured ones by 13% in the median and were mostly too high, most of all in the magnets Fe and FeSn, at 1.7 and 2.6 times the measured."}, "notes": ["BoltzTraP2 interpolated the bands from 847 irreducible k-points. The sums over the Fermi surface are at 300 K, without spin–orbit coupling. The plasma frequency is Drude's, unscreened. All electrons are taken to have one mean free path λ, which isn't calculated. Correlations that make electrons heavier are left out."], "structure": {"cell": {"a": 6.02, "b": 3.613, "c": 7.864, "beta": 92.35}, "sites": [["Pt", "2e", 0.1851, 0.25, 0.4753], ["Pt", "2e", 0.3006, 0.25, 0.8406], ["Ge", "2e", 0.566, 0.25, 0.3635], ["Si", "2e", 0.6876, 0.25, 0.9629], ["Si", "2e", 0.9166, 0.25, 0.7216]], "relaxed_in": "r²SCAN", "starting_structure": "a calculated one from the Alexandria database"}, "values": {"plasma_frequency_eV": 4.8, "rms_fermi_velocity_1e5_m_per_s": 6.97, "resistivity_times_mean_free_path_1e-16_ohm_m2": 15.8, "lowest_plasma_frequency_eV": 3.16, "highest_plasma_frequency_eV": 5.49, "resistivity_times_mean_free_path_along_best_axis_1e-16_ohm_m2": 12.3, "resistivity_times_mean_free_path_along_worst_axis_1e-16_ohm_m2": 29.7}, "ground_state": {"method": "r²SCAN", "program": "dft", "energy_above_hull_meV_per_atom": 107, "magnetic_order": "none"}, "notes_on_the_results": {"notes": ["The plasma frequency is 5.49 eV at 2° from a, 5.40 along b and 3.16 at 2° from the normal to the ab plane, with a root mean square of 4.80. On their own k-mesh, these sums have 0.31 states per eV and atom at the Fermi level.", "The resistivity times λ is 12.3 × 10⁻¹⁶ Ω m² at 2° from a, 13.4 along b and 29.7 at 2° from the normal to the ab plane, with a harmonic mean of 15.8."]}, "run_times": {"this_property": ["r²SCAN single point with band energies, 5 runs (10 atoms, 280 k-points): from 11 s (bands at 326 k-points) to 21 s (bands at 126 k-points) on 16 vCPUs, summing to 73 s.", "BoltzTraP2, band interpolation and Boltzmann transport, 3 runs (10 atoms): from 7 s (6 bands, 126 irreducible k-points) to 8 s (7 bands, 847 irreducible k-points) on 4 vCPUs (AMD EPYC), summing to 23 s.", "Together these used 21 vCPU-minutes."]}}